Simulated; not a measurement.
{"formula": "YSn3", "space_group": "Cmcm", "property": "relaxed structure and formation energy", "method": {"name": "r²SCAN", "program": "dft", "known_error": "On alloys and other crystals with few anions or none in our tests, it missed measured formation enthalpies by 0.05 eV per atom and volumes by 1.5% on average. Its competing phases and elements may have used any of our builds. Put on one zero, their energies agreed within 0.13 meV per atom in nine of ten, but about one magnetic run in fifty ended in another state."}, "notes": ["A learned potential took the relaxation's first steps, and DFT finished it. No distortion of lower symmetry was looked for, except any that an order of spins or orbitals brings, so the crystal may be unstable against one.", "The values with spin–orbit coupling rest on a further run, with no atom moved. All the others leave it out.", "The hull is built from a list of measured and predicted phases of these elements, in the same method. Most of those were relaxed by a learned potential and then loosely by DFT, which in a few left the potential's cell as it was.", "In our tests the cohesive energies of 22 transition metals missed by 0.4 eV per atom on average, and a compound carries its elements' errors in proportion.", "The states at the Fermi level are averaged over about 0.1 eV.", "A label such as Sn1 counts that element's sites, in the structure's order.", "The formation energy is relative to hcp Y (ferromagnetic in r²SCAN, unlike the real metal; the moments lower that metal by about 40 meV per Y atom) and grey Sn.", "r²SCAN puts grey tin, the reference for Sn, about 0.1 eV per atom too far below white tin, the metal (against the real difference in Mehl et al., arXiv:2010.07168). So a metal's formation energy can be about 0.1 eV too high for each Sn atom, as our fit to measured intermetallics also finds, with a wide scatter. That changes its energy above the hull only where elemental Sn is a competing phase."], "structure": {"cell": {"a": 4.397, "b": 22.288, "c": 4.37}, "sites": [["Y", "4c", 0, 0.0785, 0.25], ["Sn", "4c", 0, 0.4558, 0.25], ["Sn", "4c", 0, 0.6845, 0.25], ["Sn", "4c", 0, 0.814, 0.25]], "relaxed_in": "r²SCAN", "before_relaxation": {"source": "a guess, made by putting other elements into another crystal's structure, and relaxing or resizing it with learned potentials", "space_group": "Cmcm", "cell": {"a": 4.441, "b": 21.96, "c": 4.347}, "sites": [["Y", "4c", 0, 0.0761, 0.25], ["Sn", "4c", 0, 0.4538, 0.25], ["Sn", "4c", 0, 0.6834, 0.25], ["Sn", "4c", 0, 0.8148, 0.25]]}}, "values": {"formation_energy_eV_per_atom": -0.476, "energy_above_hull_meV_per_atom": 4, "cohesive_energy_eV_per_atom": 3.95, "band_gap_eV": 0.0, "states_at_fermi_level_per_eV_per_atom": 0.33, "unenhanced_sommerfeld_coefficient_mJ_per_K2_per_mol_of_atoms": 0.77, "density_g_per_cm3": 6.9, "volume_Å3_per_atom": 26.77, "magnetic_order": "none", "formation_energy_with_spin_orbit_eV_per_atom": -0.476, "band_gap_with_spin_orbit_eV": 0.0, "states_at_fermi_level_with_spin_orbit_per_eV_per_atom": 0.33, "dimensions_of_bonding": 3, "is_polar": false, "nearest_neighbours_Å": {"Sn–Sn": 2.89, "Y–Sn": 3.19}, "neighbours": {"Y": "10 Sn at 3.19 to 3.51 Å", "Sn1": "2 Sn at 2.94 Å and 6 Y (4 at 3.19 and 2 at 3.51 Å)", "Sn2": "5 Sn (1 at 2.89 and 4 at 3.10 Å) and 2 Y at 3.23 Å", "Sn3": "5 Sn (1 at 2.89 and 4 at 3.10 Å) and 2 Y at 3.24 Å"}, "lowest_mixture_of_other_formulas": [{"formula": "Y2Sn5", "space_group": "Pmmn", "share_of_atoms": 0.875, "formation_energy_eV_per_atom": -0.549, "structure_is_by_analogy": true}, {"formula": "Sn", "share_of_atoms": 0.125}], "energy_above_that_mixture_meV_per_atom": 4}, "measured": ["Measured on YSn3 (Pm-3m): formation enthalpy -209.2 kJ/mol (calorimetry).", "Measured on YSn3 (Pm-3m): formation enthalpy -209.2 kJ/mol, or -0.5421 eV/atom (calorimetry)."], "notes_on_the_results": {"notes": ["Learned potentials relaxed some other structures of this formula and put them higher, and DFT didn't calculate them. The nearest are in space groups Pm-3m, I4/mmm and Amm2, and are estimated to lie about 70, 90 and 105 meV per atom higher.", "The relaxed crystal is itself among the listed phases, one built by analogy with a form of YGe₃.", "No lower state came from starting with parallel or opposed spins."]}, "run_times": {"relaxation_and_ground_state": ["The learned potential PET-MAD, first guess at the structure, which DFT may not use (8 atoms): 12 s on 4 vCPUs (AMD EPYC).", "r²SCAN single point, 8 runs (8 atoms): from 12 s (144 k-points, light settings) to 28 s (144 k-points, spin-polarised, light settings) on 4 vCPUs (Intel Xeon), summing to 2.4 min.", "r²SCAN single point, 4 runs (16 atoms, spin-polarised, light settings): from 9 s (80 k-points) to 25 s (98 k-points) on 16 vCPUs (Intel Xeon), summing to 58 s.", "r²SCAN relaxation, 2 runs (8 atoms): 8 s (243 k-points, 5 steps) and 13 s (480 k-points, 4 steps) on 16 vCPUs (Intel Xeon).", "r²SCAN single point with band energies (8 atoms, 243 k-points, bands at 198 k-points): 8 s on 16 vCPUs (AMD EPYC).", "r²SCAN single point with density of states (8 atoms, 100 k-points, 800-point k-mesh for the density of states): 12 s on 16 vCPUs (Intel Xeon).", "r²SCAN+SOC single point with density of states (8 atoms, 100 k-points, 800-point k-mesh for the density of states): 33 s on 16 vCPUs (Intel Xeon).", "Together these used 46 vCPU-minutes."]}}